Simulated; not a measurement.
{"formula": "Y2Co3IrP4", "space_group": "P-4m2", "property": "Mössbauer parameters", "of": {"nucleus": "193Ir"}, "method": {"name": "r²SCAN", "program": "dft", "known_error": "These runs use the DFT code's usual PAW data, as the ground state did."}, "notes": ["The hyperfine field rests on the calculated magnetic order, leaves out its orbital and dipolar parts, which can be as large, and isn't given as a value. It has hardly been tested at this nucleus, and may be several times off.", "Spin–orbit coupling is left out, which can move the gradients at and beside Ir. In our tests it moved some heavy elements' by next to nothing, and Bi's in Bi₂Se₃ by over half.", "The gradients are those of the magnetic state, whose order, uneven filling of the orbitals or slight distortion can give a site a gradient or an asymmetry that the structure's symmetry forbids.", "The remaining notes are on the crystal's structure and ground state.", "r²SCAN puts the magnetic metals Cr, Fe and Co too low in energy beside many of their compounds, so one that has been made can seem unstable, most of all where that element is among its competing phases."], "caution": "The crystal's structure or ground state is in some doubt; see the notes after the results.", "structure": {"cell": {"a": 3.936, "c": 9.151}, "sites": [["Y", "2g", 0, 0.5, 0.2622], ["Co", "1a", 0, 0, 0], ["Co", "2g", 0, 0.5, 0.61], ["Ir", "1b", 0.5, 0.5, 0], ["P", "1c", 0.5, 0.5, 0.5], ["P", "1d", 0, 0, 0.5], ["P", "2g", 0, 0.5, 0.8537]], "relaxed_in": "r²SCAN", "starting_structure": "a calculated one from the Alexandria database"}, "values": {"sites": {"Ir": {"isomer_shift_mm_per_s": -0.3, "quadrupole_splitting_mm_per_s": -1.78, "Vzz_1e21_V_per_m2": -11.5, "asymmetry": 0.07, "Vzz_axis": "along c", "contact_hyperfine_field_T": null}}}, "ground_state": {"method": "r²SCAN", "program": "dft", "energy_above_hull_meV_per_atom": 37, "magnetic_order": "antiferromagnetic"}, "notes_on_the_results": {"notes": ["The parameters are for atoms at rest. Velocities are for the γ ray of 73 keV. The splitting has the sign of eQVzz, for the ground level's tabulated quadrupole moment Q of +751 mb (Stone, IAEA, INDC(NDS)-0833, 2021).", "At Ir the calculation gives a contact hyperfine field of zero.", "By Löwdin's projections in the DFT code, Ir's d orbitals hold 8.09 electrons, and dxy + dx²−y² − (dxz + dyz)/2 − dz² is −0.08, with z along the axis of Vzz. These counts move charge from anions to cations, so they compare only between sites with like neighbours, and to about 0.03 electron. A positive imbalance makes Vzz more positive, but uneven p orbitals, which aren't counted, often outweigh it.", "The isomer shift is against Ir metal, from the density at the nucleus by a straight line that is fitted to the measured shifts of 7 sites. So few sites make the known error itself unsure, and five of them are complex ions, which we calculated in salts of our own choice.", "The remaining notes are on the crystal's structure and ground state.", "DFT often gives a metal weak moments that the real one lacks, so this one's may not be real."]}, "run_times": {"this_property": ["r²SCAN single point with electric field gradients (20 atoms, 660 k-points, spin-polarised): 2.2 min on 16 vCPUs (Intel Xeon).", "r²SCAN single point with electric field gradients on a coarser k-mesh as a check (20 atoms, 320 k-points, spin-polarised): 2.9 min on 16 vCPUs (Intel Xeon).", "r²SCAN single point (20 atoms, 384 k-points, spin-polarised): 1.7 min on 16 vCPUs (AMD EPYC).", "Together these used 1.8 vCPU-hours."]}}